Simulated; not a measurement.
{"formula": "AlPO4", "space_group": "P6_222", "property": "spin–orbit splittings at the band edges", "method": {"name": "r²SCAN with spin–orbit coupling", "program": "dft", "known_error": "In our tests on 11 semiconductors with no atom heavier than tellurium, r²SCAN's split-off energies were typically 5% under the measured ones (in Carrier and Wei, arXiv:cond-mat/0403409), while its gaps are usually too narrow, and its spin splittings have had only one test against measurement (Sakano et al., arXiv:1205.3005)."}, "notes": ["The bands, and so the gap, were made self-consistent with spin–orbit coupling, with no atom moved.", "Coordinates of k are in the reciprocal axes of the conventional cell.", "The remaining notes are on the crystal's structure and ground state.", "A real form can lie above another if it is made at high pressure or temperature. DFT can also misrank two forms, as r²SCAN puts rutile above anatase, and hcp Co above bcc.", "The gap in r²SCAN is typically 20 to 30% too narrow, by our tests."], "caution": "The crystal's structure or ground state is in some doubt; see the notes after the results.", "values": {"r²SCAN_gap_without_the_coupling_eV": 6.23, "r²SCAN_gap_with_the_coupling_eV": 6.22, "valence_top_at": "near k = (0, 0, 0.19)", "conduction_bottom_at": "Γ", "valence_spin_splitting_meV": 12, "conduction_spin_splitting_meV": 0, "conduction_spin_splitting_coefficient_α_eV_Å": "under 0.05"}, "measured": ["Measured on AlPO4 (phase not stated): optical gap 8.1 eV."], "structure": {"cell": {"a": 5.123, "c": 11.266}, "sites": [["Al", "3c", 0.5, 0, 0], ["P", "3d", 0.5, 0, 0.5], ["O", "12k", 0.1939, 0.4202, 0.2441]], "relaxed_in": "r²SCAN", "starting_structure": "a measured one from the Crystallography Open Database"}, "ground_state": {"method": "r²SCAN", "program": "dft", "energy_above_hull_meV_per_atom": 13, "magnetic_order": "none"}, "notes_on_the_results": {"notes": ["Without the coupling, neither edge is a threefold level that lies clear of the other bands, so no split-off energy is given.", "Spins at the valence edge: the band's two branches lie 12 meV apart. The edge lies 0.105 Å⁻¹ from Γ, where time reversal makes them meet, and 14 meV higher than the band there. That is more than the splitting, so the edge has been moved by something else, and no Rashba coefficient describes it. Close to Γ the band's branches part by 2αk, with α of 0.25 eV Å along [0 0 1] and next to nothing across it, which doesn't count as the edge's.", "Spins at the conduction edge: the band's two branches lie within 1 meV of each other. Near Γ they have no splitting that is linear in k, or one with a coefficient under 0.05 eV Å.", "The remaining notes are on the crystal's structure and ground state.", "Its volume ends 5% larger than in the measured structure from which it began, which is beyond the usual error.", "The crystal lies 13 meV per atom above another structure of this formula, a measured one (COD 9010367) in space group P3_121."]}, "run_times": {"this_property": ["r²SCAN+SOC single point with band energies (18 atoms, 50 k-points, with a search for the band edges): 67 s on 16 vCPUs (AMD EPYC)."]}}